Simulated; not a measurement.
{"formula": "CaAlF5", "space_group": "C2/c", "property": "doping limits", "method": {"name": "r²SCAN supercells of the charged native defects, at one k-point, corrected for their size, and set against HSE06's band edges", "program": "VASP 6.6.1, with our DFT code for the band edges and the permittivity, and pydefect 0.10.1 for the correction", "known_error": "Where two crystals' limits differed by 0.75 eV or more, the one with the lower value had reached the higher measured carrier density in 26 of 26 p-type pairs, mostly against three oxides, and 36 of 47 n-type ones, and in wide gaps the limits can be too hopeful by 0.7 eV or more."}, "notes": ["The limits are from vacancies of Ca, Al and F; interstitial Ca, Al and F; the antisites F on Ca, F on Al, Ca on F, Al on F, Al on Ca and Ca on Al. Net charges are in brackets, with any spin. With its electrons paired, each is taken at its usual charges, or, if it has none, at growing charges of both signs, up to one that is too great for it, and beyond 4 only as far as its ions' full charges lead. Unpaired electrons are tried where one of those states has a level for them. A listed state needn't be the defect's stable one anywhere in the gap, and at a high charge may include carriers that the host traps beside it. The supercell has 70 atoms, and its images lie 9.7 Å apart. There, at one mean-value k-point, away from Γ, VASP relaxed 99 defect structures with PBEsol, and then, with r²SCAN, each defect's best at each charge that it held. A relaxation stops, often at its first step in the second functional, once it is predicted to gain under 4 meV more in the first or 8 meV in the second, and that gain is counted. One that runs out of steps may have up to 50 meV left. The size correction (after Kumagai and Oba) uses a static permittivity of 4.4 to 6.6 by axis.", "A limit is the Fermi level at which the first of these native defects costs nothing, and says nothing of whether a dopant dissolves or is shallow. The growth may be as rich in F as the element is at 0 K, and isn't limited by the hot gas.", "The remaining notes are on the crystal's structure and ground state.", "The gap of a halide in r²SCAN is typically 25 to 35% too narrow, by our tests."], "values": {"host_band_gap_eV": 9.63, "p_type_limit_above_valence_band_eV": null, "n_type_limit_below_conduction_band_eV": null, "growth_for_these_limits": "the best for each doping"}, "structure": {"cell": {"a": 8.722, "b": 6.311, "c": 7.324, "beta": 114.95}, "sites": [["Ca", "4e", 0, 0.4553, 0.25], ["Al", "4a", 0, 0, 0], ["F", "4e", 0, 0.0598, 0.25], ["F", "8f", 0.0123, 0.2836, 0.9725], ["F", "8f", 0.2219, 0.0188, 0.6139]], "relaxed_in": "r²SCAN", "starting_structure": "a measured one from the Crystallography Open Database"}, "ground_state": {"method": "r²SCAN", "program": "our DFT code", "energy_above_hull_meV_per_atom": 5, "magnetic_order": "none"}, "notes_on_the_results": {"notes": ["Aligned by the mean electrostatic potential, HSE06's valence-band top lies 1.11 eV below r²SCAN's, and its conduction-band bottom 0.31 eV above r²SCAN's, whose gap is 8.21 eV with the supercell's settings. HSE06 can make a gap this wide too narrow, and both limits too hopeful. In our tests the limits were up to 0.7 eV too hopeful in main-group oxides and nitrides, and the gaps fell shortest in salts, while those of titanates and a tantalate were about right. The chemical potentials are bounded by the crystal's competing phases, calculated in our DFT code with r²SCAN at 0 K. Any lower form of its own formula is ignored. These energies put the crystal 5 meV per atom above its competing phases of other formulas, which is within the functional's error, so it is taken as level with them, which narrows the chemical potentials' range or fixes them.", "p-type limit: not settled, since the atoms didn't settle around one form of interstitial F (+), which might pin first. The structures that did settle put it at 0.11 eV or more, counted from the valence-band top into the gap. With the Fermi level at that value, the F vacancy (+) costs nothing. This is with chemical potentials, counted from the elements at 0 K, of −12.73 eV for Ca, −15.48 eV for Al and 0.00 eV for F, in equilibrium with F₂, solid AlF₃ from the Materials Project and solid CaF₂ from the Materials Project.", "In that growth, with the Fermi level at the valence-band top, the formation energies, in the order in which the donors would pin it, are −0.11 eV for the F vacancy (+), 0.13 eV for Al on Ca (+), 0.44 eV for interstitial Ca (2+), 0.27 eV for interstitial F (+), 1.40 eV for interstitial Al (3+), 1.53 eV for Ca on F (3+), 2.05 eV for Al on F (4+), 1.55 eV for F on Ca (+, spin 1), 1.77 eV for F on Al (+, spin 1/2), 7.89 eV for Al on F (3+, spin 1/2), 7.34 eV for Ca on F (2+, spin 1/2), 7.60 eV for interstitial Al (2+, spin 1/2), 11.83 eV for Al on F (2+), 8.28 eV for interstitial Ca (+, spin 1/2), 13.25 eV for Ca on F (+) and 19.25 eV for Al on F (+, spin 1/2). Around the F vacancy (+), its nearest Al (at first 1.76 Å away) moves about 0.25 Å outwards.", "n-type limit: not settled, since a calculation gave no energy for the F vacancy (−), which might pin first. The structures that did settle put it at 1.02 eV or more, counted from the conduction-band bottom into the gap. With the Fermi level at that value, the Ca vacancy (2−) costs nothing. This is with chemical potentials, counted from the elements at 0 K, of −2.41 eV for Ca, 0.00 eV for Al and −5.16 eV for F, in equilibrium with elemental Al, solid AlF₃ from the Materials Project and solid CaF₂ from the Materials Project.", "In that growth, with the Fermi level at the conduction-band bottom, the formation energies, in the order in which the acceptors would pin it, are −2.04 eV for the Ca vacancy (2−), −0.77 eV for interstitial F (−), −1.69 eV for the Al vacancy (3−), −0.38 eV for Ca on Al (−), 1.45 eV for Al on F (3−, spin 1/2), 2.59 eV for F on Al (3−, spin 1/2), 3.57 eV for Al on F (4−), 2.00 eV for Al on F (2−), 5.19 eV for Ca on F (3−), 3.68 eV for F on Ca (2−, spin 1/2), 4.27 eV for the Al vacancy (2−, spin 1/2), 5.27 eV for Ca on F (2−, spin 1/2), 3.48 eV for Al on F (−, spin 1/2), 4.93 eV for the Ca vacancy (−, spin 1/2), 9.98 eV for F on Al (2−), 5.06 eV for Ca on F (−), 9.97 eV for F on Ca (−) and 16.31 eV for F on Al (−, spin 1/2). Where a defect costs more at a greater charge, by these energies it never takes that charge with the Fermi level in the gap. For F on Ca (3−), F on Al (4−) and a lower form of Al on F (4−) there is only a rough estimate from PBEsol, by which each would pin the Fermi level later. Around the Ca vacancy (2−), its 7 nearest F (at first 2.21 to 2.50 Å away) move about 0.1 Å outwards.", "F on Ca (3+), F on Ca (2+) and F on Al (2+) are left out, since each doesn't hold that charge here, and takes electrons from the valence band or from distant atoms. Whether a defect holds a charge was tested only in PBEsol or r²SCAN, so a state that is left out might be held with the Fermi level between r²SCAN's band edge and HSE06's. One of the runs for F on Al (2+) gave no usable energy, so a cheaper form may have been missed."]}, "run_times": {"this_property": ["Our DFT code, r²SCAN single point (14 atoms, 60 k-points): 7 s on 4 vCPUs (AMD EPYC).", "Our DFT code, HSE06 single point with band energies (14 atoms, 32 k-points, bands at 2 k-points): 44 s on 16 vCPUs (AMD EPYC).", "Our DFT code, r²SCAN single point with band energies (14 atoms, 100 k-points, bands at 4 k-points): 11 s on 4 vCPUs (AMD EPYC).", "Our DFT code, r²SCAN DFPT Γ-point phonons, permittivity and Born charges with their ground state (14 atoms, 60 k-points, further k-points of its own for the field's response): 19 s on 16 vCPUs (AMD EPYC).", "pydefect, finite-size charge corrections, 131 runs: 2 to 3 s each on 4 vCPUs, summing to 5.0 min.", "Our DFT code, r²SCAN DFPT permittivity and Born charges with their ground state (14 atoms, 60 k-points, further k-points of its own for the field's response): 8 s on 16 vCPUs (AMD EPYC).", "Our DFT code, RPA@r²SCAN dielectric matrix at one q-point with its ground state (14 atoms, 4 k-points, 762 empty bands, 150 eV screening cutoff): 21 s on 16 vCPUs (AMD EPYC).", "Our DFT code, DD-RSH-CAM single point (14 atoms, 32 k-points): 38 s on 16 vCPUs (AMD EPYC).", "Our DFT code, DD-RSH-CAM's screened stand-in single point with band energies (14 atoms, 32 k-points, bands at 2 k-points): 38 s on 16 vCPUs (AMD EPYC).", "Its runs, timed or not, include those on the perfect crystal, and any on an element, but not those behind its hull of competing phases."]}}